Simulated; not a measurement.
{"formula": "Cs3NdTm2Se6", "space_group": "C2/m", "property": "electric field gradients and quadrupole couplings", "method": {"name": "r²SCAN+rVV10", "program": "our DFT code", "known_error": "In our tests on 74 crystals, 83 quadrupole couplings of various elements lay typically 10% from the measured ones, and within 25% four times in five, though small ones can be far off."}, "notes": ["The gradients are for atoms at rest. Vzz is the tensor's principal value of largest size. A coupling is the size of eQVzz/h, for the isotope's tabulated quadrupole moment Q (Stone, IAEA, INDC(NDS)-0833, 2021). A site's number counts its element's sites in the structure's order.", "Any hyperfine field from the 4f moments of Nd and Tm is left out.", "The remaining notes are on the crystal's structure and ground state.", "Nd and Tm are calculated as trivalent, with their 4f electrons held in the core, so those moments and levels are left out. Their PAW files are pslibrary's, regenerated with an added f projector that was set by agreement with VASP.", "Tm's empty 4f level may really lie below the conduction band, and narrow the gap.", "The gap in r²SCAN+rVV10 is usually too narrow, unless a real 4f level lies inside it."], "caution": "Some of these results are doubtful; see the notes after them.", "values": {"sites": {"Cs1": {"Vzz_1e21_V_per_m2": -15.3, "asymmetry": 0.04, "Vzz_axis": "at 37° to its shortest bond (to Se)", "isotope": "133Cs", "quadrupole_coupling_size_MHz": 1.27, "highest_NQR_line_MHz": 0.272}, "Cs2": {"Vzz_1e21_V_per_m2": -15.1, "asymmetry": 0.01, "Vzz_axis": "at 41° to its shortest bond (to Se)", "isotope": "133Cs", "quadrupole_coupling_size_MHz": 1.26, "highest_NQR_line_MHz": 0.269}, "Nd": {"Vzz_1e21_V_per_m2": null}, "Tm": {"Vzz_1e21_V_per_m2": null}, "Se1": {"Vzz_1e21_V_per_m2": -1.27, "asymmetry": 0.89}, "Se2": {"Vzz_1e21_V_per_m2": -1.23, "asymmetry": 0.68}}}, "structure": {"cell": {"a": 7.303, "b": 12.648, "c": 8.664, "beta": 106.33}, "sites": [["Cs", "2a", 0, 0, 0], ["Cs", "4g", 0, 0.3364, 0], ["Nd", "2d", 0, 0.5, 0.5], ["Tm", "4h", 0, 0.1669, 0.5], ["Se", "4i", 0.2168, 0, 0.6858], ["Se", "8j", 0.235, 0.3274, 0.6872]], "relaxed_in": "r²SCAN+rVV10", "starting_structure": "a calculated one from the Alexandria database"}, "ground_state": {"method": "r²SCAN+rVV10", "program": "our DFT code", "energy_above_hull_meV_per_atom": 6, "magnetic_order_without_4f_moments": "none"}, "notes_on_the_results": {"notes": ["In 10²¹ V/m², Vzz comes out as +4.48 (asymmetry 0.09) at Nd and +2.35 (asymmetry 0.12) at Tm. That isn't given as a value, since the 4f electrons are frozen as a round shell, which leaves out their own gradient.", "Where the asymmetry is near 1, Vzz's sign and axis say little."]}, "run_times": {"this_property": ["Our DFT code, r²SCAN+rVV10 single point with electric field gradients (12 atoms, 100 k-points): 12 s on 16 vCPUs (Intel Xeon)."]}}